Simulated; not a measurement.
{"formula": "AgAlS2", "space_group": "I-42d", "property": "point defect", "of": {"defect": "F on S's site"}, "method": {"name": "r²SCAN supercell at one k-point, searched from several starting structures in PBEsol, corrected for its size, and set against HSE06's band edges", "program": "VASP 6.6.1, with our DFT code for the band edges and the permittivity, and pydefect 0.10.1 for the correction", "known_error": "Twenty donors' levels were 0.15 eV from measured ones on average, but the seven deeper than 0.1 eV were 0.4 off and the worst 1.4; formation energies were 0.5 eV off for Schottky and Frenkel pairs, nearly all in halides, and a like calculation of neutral oxygen vacancies was 0.8 eV off."}, "notes": ["Charges from +1 to −1 were calculated, in a supercell of 48 atoms whose images lie 10.4 Å apart. There, at one mean-value k-point, away from Γ, VASP relaxed ten defect structures with PBEsol, and then, with r²SCAN, the best at each charge that the defect held. A relaxation stops, often at its first step in the second functional, once it is predicted to gain under 4 meV more in the first or 8 meV in the second, and that gain is counted. One that runs out of steps may have up to 50 meV left. The size correction (after Kumagai and Oba) uses a static permittivity of 7.5 to 7.7 by axis.", "The remaining notes are on the crystal's structure and ground state.", "r²SCAN puts Cu's and Ag's filled d levels too high, so such a compound's gap is typically 0.6 to 1.1 eV too narrow, and can close."], "caution": "Some of these results are doubtful; see the notes after them.", "structure": {"cell": {"a": 5.732, "c": 10.34}, "sites": [["Ag", "4a", 0, 0, 0], ["Al", "4b", 0, 0, 0.5], ["S", "8d", 0.2953, 0.25, 0.125]], "relaxed_in": "r²SCAN", "starting_structure": "a measured one from the Crystallography Open Database"}, "values": {"host_band_gap_eV": 3.15, "stable_charges": [1, -1], "transition_levels": [{"charges": "+1/-1", "above_valence_band_eV": 2.26, "below_conduction_band_eV": 0.89}], "formation_energy_with_fermi_level_at_valence_band_top_eV": {"+1": -0.03, "0": 2.66, "-1": 4.49}, "formation_energy_with_fermi_level_in_mid_gap_eV": 1.54, "growth_for_these_energies": {"favours_the_defect": "most", "chemical_potentials_from_elements_at_0_K_eV": {"F": -4.67, "S": -1.08}, "in_equilibrium_with": ["elemental Ag", "solid Al₂S₃ from the Materials Project", "solid AlF₃ from the Materials Project"]}, "capture_of_a_carrier": {"charge_before": -1, "captures": "hole", "zero_phonon_line_eV": 1.83, "relaxation_energy_eV": 0.64, "mean_phonon_energy_meV": 27, "huang_rhys_factor": 23.7, "classical_barrier_to_nonradiative_capture_eV": 0.55, "emission_peak_if_radiative_eV": 1.19, "emission_width_at_300_K_eV": 0.45}}, "ground_state": {"method": "r²SCAN", "program": "our DFT code", "energy_above_hull_meV_per_atom": 0, "magnetic_order": "none"}, "notes_on_the_results": {"notes": ["Aligned by the mean electrostatic potential, HSE06's valence-band top lies 0.56 eV below r²SCAN's, and its conduction-band bottom 0.11 eV above r²SCAN's, whose gap is 2.49 eV with the supercell's settings. Unless it is said below, a deep level stays put while those edges move, so its depth changes by that edge's shift.", "The level (+1/−1) takes more than one electron at once (negative U), and there the charge 0 lies 0.43 eV higher.", "At a charge of +1, it has 2 Al at 1.86 Å, where S had 2 Al at 2.26 Å and 2 Ag at 2.57 Å, and lies 0.8 Å off the site, and 2 Ag atoms have moved 0.7 Å away from the defect's site. At a charge of −1, it has 2 Al at 1.76 to 1.93 Å, where S had 2 Al at 2.26 Å and 2 Ag at 2.57 Å, and lies 1.5 Å off the site, and 2 Ag atoms have moved 0.7 to 0.8 Å towards the defect's site.", "At a charge of −1 the defect can capture a hole from the valence-band top, which frees 1.83 eV. The atoms then move, by 6.9 amu^½ Å in mass-weighted distance, and give 0.64 eV to phonons, so the emission peaks at 1.19 eV. Of that relaxation, 0.11 eV is the correction for the cell's size, mostly for the ions' polarisation beyond it. The motion and its forces are only those within the cell. By the forces that set off that motion, the phonons' mean energy is 27 meV, and so the Huang–Rhys factor is 24. That makes the band 0.31 eV wide at half its height in the cold, and 0.45 eV at 300 K. The two states' parabolas cross 0.55 eV up, which is the classical barrier to capture without light. Any error in HSE06's gap passes into these energies. This capture is at the level (0/−1), 1.83 eV above the valence-band top and 1.33 eV below the conduction-band bottom. That isn't among the levels above, since the state at a charge of 0 misses being stable by 0.43 eV where it comes nearest. In that state, with one unpaired electron and 58% of the atoms' spin on two Ag, one Al and one S, it has 2 Al at 1.79 to 1.91 Å, where S had 2 Al at 2.26 Å and 2 Ag at 2.57 Å, and lies 1.0 Å off the site. Stiff modes rule the phonons' mean energy, so the Huang–Rhys factor is a lower bound. In our tests in GaN, this method's emission peaks were 0.15 to 0.9 eV too low.", "These further numbers aren't settled. At a charge of 0 the search for a trapped electron found one that is bound by 0.40 eV, but only 24% of it lies on its leading atom. The distortion that traps the electron costs 1.18 eV, so that its light would peak at 1.58 eV.", "F₂ is taken as no richer than at 1000 K and 1 bar, and all else is at 0 K. With the Fermi level less than 0.03 eV above the valence-band top its energy is below zero, so it would form until it had pushed the Fermi level back.", "Only the nearest neighbours are listed, so longer bonds may be left out. HSE06 often makes so wide a gap too narrow, by a few tenths of an eV or, in the widest, by over 2 eV, so levels may lie further from one edge or both than is given, and one just inside the true gap may be missed. The edges' error also passes into the formation energies of charged states, and of those with a shallow or localised carrier."]}, "run_times": {"this_property": ["Our DFT code, r²SCAN single point (8 atoms, 75 k-points): 3 s on 4 vCPUs (AMD EPYC).", "Our DFT code, HSE06 single point with band energies (8 atoms, 75 k-points, bands at 2 k-points): 19 s on 16 vCPUs (AMD EPYC).", "Our DFT code, r²SCAN single point with band energies (8 atoms, 5×5×5 k-mesh, bands at 4 k-points): 4 s on 4 vCPUs (AMD EPYC).", "Our DFT code, r²SCAN DFPT Γ-point phonons, permittivity and Born charges with their ground state (8 atoms, 5×5×5 k-mesh, 5×5×5 k-mesh for the density and further k-points of its own for the field's response): 40 s on 16 vCPUs (Intel Xeon).", "pydefect, finite-size charge corrections, 13 runs: 2 to 3 s each on 4 vCPUs (AMD EPYC), summing to 27 s.", "Its runs, timed or not, include those on the perfect crystal, and any on an element, but not those behind its hull of competing phases."]}}